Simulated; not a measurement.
{"step": "Si–H + H on an anion → bare Si + H₂, in a cell of charge +1", "site": "a dangling bond on Si, backed by three N", "place": "1.0 Å into the amorphous Si₃N₄ from interface 2, the N face, (000-1), of GaN under Si₃N₄", "stack": "Si₃N₄ on the polar faces of GaN", "series": ["the step X–H + H on an anion → bare X + H₂, in a cell of charge +1 (X is the site's own atom), at the dangling bonds in a stack of Si₃N₄ on the polar faces of GaN", "X–H + H on an anion → bare X + H₂, in a cell of charge +1 (X is the site's own atom), at the dangling bond that H168 leaves in a stack of Si₃N₄ on the polar faces of Al₀.₂₅Ga₀.₇₅N, and in stacks of the same bonding, by the channel's share of Al"], "model": "The clean cell has 292 atoms and is 11.5 × 11.5 Å in the plane. It repeats 12 Å of GaN and 11 Å of amorphous Si₃N₄, with no vacuum. In the plane the GaN has r²SCAN's lattice constant (a = 3.184 Å). The film is one small network of about 3.0 g/cm³, which stands in for the glass. 10% of its atoms are H, which its band edges and permittivity leave out. Interface 1 has 13 Ga–N bonds to the film. Interface 2 has seven N–Si bonds to the film, with three threefold N atoms left unbonded to it. Both faces' bonding was chosen by counting electrons, to fill every bond and to offset the crystal's polarisation. In r²SCAN the highest filled level, which lies mostly on N in the film, is 0.4 eV over the channel's valence edge. The cell has one twofold N atom, five fourfold N atoms and one fivefold Si atom. The cell is one of 48 networks that were annealed by switching bonds under a model of springs, with 21 H atoms on chosen sorts of site. The learned potential PET-MAD relaxed the lowest, and r²SCAN chose among eight for a low energy, a clean gap, a small field in the channel and a usual density. The cell was aged until 47 anneals and pushes with PET-MAD proposed nothing that r²SCAN put 0.01 eV lower. r²SCAN then relaxed its atoms and its period. A real interface has many local structures, and this is only one.", "method": "Plane-wave PAW DFT in our DFT code, with waves that fade out about a cutoff of 510 eV and end at 561, the one k-point (¼, ¼, ¼) and 0.01 eV of Gaussian smearing. A model of springs sketched routes for this step, with its possible partners and the sides from which they meet. PET-MAD and another learned potential followed those, and proposed 7 routes. The meta-GGA r²SCAN took a single point at each one's top, and relaxed the ends of each, with all atoms free in a fixed lattice. It ran a climbing-image nudged elastic band of five inner images on 1 of them. The screened hybrid HSE06 then relaxed that route's ends and band again. The values in the double range-separated hybrid HISS are single points on HSE06's structures. A charge's periodic images are removed by this study's own solution of Komsa and Pasquarello's model for layered dielectrics. A band edge is the bulk's in the same functional, lined up by the potential in its layer. Every functional's start, top and end were solved with a search for lower electronic states. This is one step at one site of one model, and another mechanism can be lower. The energies have no vibrations, tunnelling or temperature.", "known_errors": "Against 10 measured activation energies of H₂'s reaction with dangling bonds and of the H's loss, with zero-point terms, HSE06 was 0.35 eV off on average (16% of their size). That missed our marks, but beat predicting no change between like cases. The others' mean misses were: HISS 0.36 eV (17%), r²SCAN 0.39 eV (18%). At the Si and Ge of a channel, its barriers counted from H₂ in the gas were on average 0.33 eV too low (21%), and its energies to free an H atom 0.48 eV too high (18%). Some of the measured barriers count from H₂ dissolved in the oxide, which could move that first error by 0.1 eV (6%) either way. Those are all in Si, SiGe, SiC or SiO₂, and no other material's, passivant's or step's energy was checked. This stack's HSE06 barrier for holes from amorphous Si₃N₄ into GaN, at its (0001) face, is 0.10 eV (23%) over the median of 4 laboratories' measurements, which span 1.6 eV. This stack's HSE06 barrier for holes from GaN into amorphous Si₃N₄, at its (000-1) face, is 0.51 eV (11% of the latter layer's calculated gap) under the median of 2 laboratories' measurements. At the nitride's K centre (a dangling bond on Si with three N behind it), HSE06 had the neutral's spin on that Si, as measured, at 6 of 6 sites, and the measured negative U at 2 of 6 sites (with no value at 1). The mean of its two levels was 1.22 eV too low (27% of the gap). This is no independent check. In 162 cases drawn at random, a wider search from another seed found a top over 0.1 eV lower in r²SCAN for 11, by up to 1.05 eV (65% of its barrier). In 124 cases, VASP's r²SCAN barrier on the same structures differed by 0.01 eV on average (0.9%). A site alone was relaxed once from the clean stack's structure, with no search for lower forms. ", "notes": ["In HSE06 and r²SCAN the step between the relaxed ends differs from its name, as N179–Si189 also breaks and N7–Si167 also forms."], "conventions": "The reaction energy is the end's less the start's. Each is this route's own local minimum, with the reactants or the products side by side, and their lowest form can lie well under it. Atoms keep their numbers in the clean stack, but for added ones and the site's own H, which follow those, and z runs across the layers. Each near atom is given in one periodic image, so a bond may cross the cell's edge. An IAO charge is an atom's charge in our DFT code's intrinsic atomic orbitals. This thin cell's gap is wider than the bulk's, so it can hold a carrier on atoms that it would leave in a thick layer.", "bonds_in_HSE06": {"broken": ["Si167–H293", "N179–Si189", "N273–H294"], "formed": ["N7–Si167", "Si189–N273", "H293–H294"]}, "barrier_eV": {"HSE06": 1.91, "HISS": 2.02, "r²SCAN": 1.87}, "reverse_barrier_eV": {"HSE06": 0.37, "HISS": 0.32, "r²SCAN": 0.37}, "reaction_energy_eV": {"HSE06": 1.53, "HISS": 1.7, "r²SCAN": 1.5}, "eV over the neutral dangling bond alone, H₂ in the gas and a hole at the valence edge of GaN": {"start": {"HSE06": -4.38, "HISS": -4.92, "r²SCAN": -3.75}, "top": {"HSE06": -2.48, "HISS": -2.89, "r²SCAN": -1.87}, "end": {"HSE06": -2.85, "HISS": -3.21, "r²SCAN": -2.24}}, "agreement_of_the_functionals": {"spread_of_the_barrier": "0.15 eV, or 8% of HSE06's barrier", "all_give_the_reaction_energy_one_sign": true}, "paths": {"HSE06": {"distance_along_it_angstrom": [0.0, 0.97, 1.86, 2.65, 3.44, 4.17, 4.86], "uncorrected_energy_eV": [0.0, 0.18, 0.72, 1.91, 1.89, 1.69, 1.57], "lengths_angstrom": {"N7–Si167": [3.38, 3.43, 3.4, 3.2, 2.95, 2.13, 1.93], "Si167–H293": [1.48, 1.48, 1.49, 1.79, 2.24, 2.79, 2.82], "N179–Si189": [2.19, 2.71, 3.18, 3.36, 3.38, 3.39, 3.38], "Si189–N273": [3.29, 3.0, 2.31, 1.96, 1.9, 1.91, 1.91], "N273–H294": [1.03, 1.02, 1.04, 1.78, 2.38, 2.51, 2.81], "H293–H294": [1.95, 1.78, 1.5, 0.82, 0.75, 0.74, 0.74]}}, "r²SCAN": {"distance_along_it_angstrom": [0.0, 0.93, 1.79, 2.6, 3.49, 4.37, 4.82], "uncorrected_energy_eV": [0.0, 0.18, 0.73, 1.87, 1.84, 1.56, 1.54], "lengths_angstrom": {"N7–Si167": [3.39, 3.42, 3.39, 3.19, 2.83, 1.95, 1.94], "Si167–H293": [1.48, 1.49, 1.5, 1.81, 2.35, 2.81, 2.81], "N179–Si189": [2.22, 2.7, 3.16, 3.34, 3.37, 3.37, 3.37], "Si189–N273": [3.27, 3.0, 2.35, 1.97, 1.9, 1.92, 1.92], "N273–H294": [1.03, 1.02, 1.04, 1.82, 2.51, 2.69, 2.81], "H293–H294": [1.97, 1.78, 1.48, 0.82, 0.75, 0.74, 0.74]}}}, "hydrogen's_vibrations_in_r²SCAN": {"moving_atoms_with_all_others_held": ["H293", "H294"], "harmonic_modes_per_cm": {"start": [654, 794, 976, 1260, 2177, 3127], "top": [84, 532, 788, 945, 1241, 3218], "end": [220, 294, 316, 444, 540, 4378]}, "note": "The top's unstable mode needs atoms that are held here, so it isn't among these, and the top's zero-point term keeps a mode too many.", "zero_point_energy_to_add_eV": {"barrier": {"H": -0.135, "D": -0.096}, "reverse_barrier": {"H": 0.038, "D": 0.027}, "reaction_energy": {"H": -0.173, "D": -0.123}}}, "rates": {"about": "Estimates as (kT/h) exp(−barrier/kT), with any zero-point term above, and with no entropy or tunnelling. They are for atoms that already lie as at that end, so the supply of a reactant isn't in them. A barrier under 0.15 eV has none, nor has a path with no top between its ends, or an end that is held or that lies over a dip. The isotope ratio is from the harmonic partition functions of the modes above. An error of 0.1 eV is a factor of 18 at 125 °C, and of 6 at 400 °C.", "forward at 125 °C": {"log10_per_second": {"HSE06": -9.5, "HISS": -10.9, "r²SCAN": -9.0}, "spread_in_decades": 1.9, "rate_over_that_with_D_for_every_moving_H": 2.3}, "forward at 400 °C": {"log10_per_second": {"HSE06": -0.1, "HISS": -1.0, "r²SCAN": 0.2}, "spread_in_decades": 1.2, "rate_over_that_with_D_for_every_moving_H": 1.4}, "reverse at 125 °C": {"log10_per_second": {"HSE06": 7.8, "HISS": 8.4, "r²SCAN": 7.8}, "spread_in_decades": 0.6, "rate_over_that_with_D_for_every_moving_H": 1.0}, "reverse at 400 °C": {"log10_per_second": {"HSE06": 10.1, "HISS": 10.5, "r²SCAN": 10.1}, "spread_in_decades": 0.4, "rate_over_that_with_D_for_every_moving_H": 1.1}}, "electrons_in_HSE06": {"gap of GaN, eV": 3.21, "start": {"iao_charges": {"H293": -0.17, "H294": 0.29, "Si167": 1.26, "N273": -1.02}}, "top": {"iao_charges": {"H293": -0.03, "H294": 0.15, "Si167": 1.46, "N273": -1.05}}, "end": {"iao_charges": {"H293": -0.03, "H294": 0.03, "Si167": 1.46, "N273": -1.05}}}, "ends_in_HSE06": {"start": [{"atom": "H293", "bonds_angstrom": {"Si167": 1.48}}, {"atom": "H294", "bonds_angstrom": {"N273": 1.026}}, {"atom": "Si167", "bonds_angstrom": {"H293": 1.48, "N259": 1.717, "N8": 1.742, "N248": 1.871}, "bond_angles_degrees": [100.3, 102.0, 108.5, 111.0, 113.5, 121.1]}, {"atom": "N273", "bonds_angstrom": {"H294": 1.026, "Si195": 1.737, "Si227": 1.744}, "bond_angles_degrees": [104.9, 110.6, 137.1]}], "end": [{"atom": "H293", "bonds_angstrom": {"H294": 0.744}}, {"atom": "H294", "bonds_angstrom": {"H293": 0.744}}, {"atom": "Si167", "bonds_angstrom": {"N259": 1.723, "N248": 1.756, "N8": 1.782, "N7": 1.93}, "bond_angles_degrees": [93.4, 105.8, 110.5, 114.2, 115.5, 116.1]}, {"atom": "N273", "bonds_angstrom": {"Si195": 1.72, "Si227": 1.834, "Si189": 1.909}, "bond_angles_degrees": [79.4, 123.2, 157.4]}]}, "near_atoms_in_HSE06_angstrom": {"start": {"H294": [0.44, -0.25, -1.24], "H293": [0.5, 0.1, 0.67], "N273": [-0.37, -0.71, -1.67], "Si167": [0.52, -1.3, 1.14], "Si227": [-1.47, 0.59, -2.05], "N248": [2.09, -1.91, 0.32], "N259": [-0.8, -2.24, 0.56], "N271": [-0.71, 2.16, -1.58], "N252": [1.89, 1.01, -1.51], "Si195": [-0.49, -2.36, -1.15], "Si189": [2.32, -2.56, -1.3], "H163": [-0.45, 2.12, 1.99], "N8": [0.42, -1.11, 2.87], "Si212": [0.92, 2.3, -2.1], "N288": [-3.1, 0.12, -1.57], "H174": [2.48, 1.47, 2.07], "N11": [-0.5, 2.04, 3.0], "Ga23": [-1.0, 0.21, 3.5], "N235": [0.92, -3.41, -1.57], "Si165": [2.32, 0.09, -2.93], "Si219": [3.58, -1.47, 1.08], "N257": [2.9, -1.44, -2.44], "N239": [-1.61, 0.95, -3.76], "H166": [1.2, 0.09, -3.88], "N283": [-2.06, -1.77, -3.62], "Ga20": [-0.07, -2.89, 3.56], "N7": [1.23, -4.09, 2.93], "N179": [3.91, -3.59, -2.39]}, "top, those over 0.1 Å from the start": {"H294": [0.0, 0.0, 0.0], "H293": [0.03, 0.28, 0.77], "N273": [-0.12, -0.85, -1.56], "Si167": [0.37, -1.42, 1.24], "Si227": [-1.3, 0.5, -2.02], "N248": [1.86, -1.57, 0.37], "N259": [-0.98, -2.22, 0.62], "Si195": [-0.65, -2.43, -1.07], "Si189": [1.59, -1.79, -1.39], "N8": [0.33, -1.03, 2.88], "N288": [-2.98, 0.07, -1.54], "Ga23": [-1.09, 0.26, 3.54], "N235": [0.83, -3.31, -1.47], "Si165": [2.39, 0.19, -3.01], "Si219": [3.48, -1.41, 1.04], "N257": [2.82, -1.38, -2.47], "N239": [-1.48, 0.9, -3.72], "H166": [1.25, 0.24, -3.95], "N179": [4.11, -3.6, -2.68]}, "end, those over 0.1 Å from the start": {"H294": [0.24, 1.0, 0.44], "H293": [0.31, 0.52, 1.01], "N273": [-0.1, -0.92, -1.58], "Si167": [0.64, -2.23, 1.54], "Si227": [-1.26, 0.45, -1.98], "N248": [1.92, -1.76, 0.43], "N259": [-0.86, -2.38, 0.71], "Si195": [-0.63, -2.45, -0.99], "Si189": [1.58, -1.8, -1.34], "N288": [-2.97, 0.04, -1.53], "N235": [0.86, -3.37, -1.43], "Si165": [2.39, 0.17, -2.98], "N257": [2.82, -1.38, -2.42], "N239": [-1.47, 0.88, -3.7], "H166": [1.26, 0.22, -3.93], "Ga20": [-0.31, -2.78, 3.77], "N7": [1.06, -3.72, 2.7], "N179": [4.11, -3.61, -2.67]}}, "run_times": ["r²SCAN relaxation in our DFT code (292 atoms): 60 s on 16 vCPUs (AMD EPYC).", "r²SCAN single point with a search for lower states in our DFT code, 5 runs (291 to 293 atoms): 124 to 411 s each on 16 vCPUs (AMD EPYC, Intel Xeon, Intel Xeon 6975P-C).", "sketches of the reaction's routes from a model of springs: 3 s on 2 vCPUs (AMD EPYC).", "searches for saddles and their ends with a learned potential, and not DFT (293 atoms): 52 s on one shared H100.", "r²SCAN single point in our DFT code, 7 runs (293 atoms): 39 to 111 s each on 16 vCPUs (AMD EPYC, Intel Xeon, Intel Xeon 6975P-C, Intel Xeon Platinum 8488C).", "r²SCAN relaxation of a reaction's end in our DFT code, 15 runs (291 to 293 atoms): 80 to 524 s each on 16 vCPUs (AMD EPYC, AMD EPYC 9755, Intel Xeon, Intel Xeon 6975P-C, Intel Xeon Platinum 8259CL, Intel Xeon Platinum 8375C).", "search of the reaction's routes with the learned potential PET-MAD (293 atoms): 1,424 s on 16 vCPUs (AMD EPYC).", "r²SCAN elastic band in our DFT code (293 atoms): 1,649 s on 16 vCPUs (Intel Xeon).", "HSE06 relaxation in our DFT code (292 atoms): 520 s on 16 vCPUs (AMD EPYC).", "HSE06 single point with a search for lower states in our DFT code, 4 runs (292 to 293 atoms): 599 to 1,539 s each on 32 vCPUs (AMD EPYC, Intel Xeon).", "HSE06 relaxation of a reaction's end in our DFT code (293 atoms): 18 s on one H100.", "HSE06 relaxation of a reaction's end in our DFT code (293 atoms): 1,284 s on 16 vCPUs (Intel Xeon).", "HSE06 elastic band in our DFT code (293 atoms): 4,579 s on 32 vCPUs (Intel Xeon).", "HSE06 relaxation of a reaction's end in our DFT code (291 atoms): 24 s on one H200.", "HSE06 single point with a search for lower states in our DFT code (291 atoms): 38 s on one H200.", "HISS single point with a search for lower states in our DFT code, 4 runs (292 to 293 atoms): 620 to 2,143 s each on 32 vCPUs (AMD EPYC, Intel Xeon).", "HISS single point with a search for lower states in our DFT code (291 atoms): 50 s on one H200.", "r²SCAN displacements of hydrogen in our DFT code, 3 runs (293 atoms): 547 to 865 s each on 16 vCPUs (Intel Xeon, Intel Xeon 6975P-C)."]}